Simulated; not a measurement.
{"formula": "Bi2CrS4", "space_group": "C2/m", "property": "lattice thermal conductivity", "of": {"temperature_K": 300}, "method": {"name": "harmonic phonons by finite displacements in r²SCAN", "program": "Our DFT code for the forces and phonopy 4.13 for the interpolation, with our own scripts for the force constants and sums", "known_error": "In our tests of r²SCAN, 11 of 136 crystals with a measured structure had an imaginary mode, and in 7 crystals whose lowest mode was at 20i to 73i cm⁻¹, VASP's lay within 9 cm⁻¹ of it."}, "notes": ["The electrons are smeared by 0.15 eV, which weakens any anomaly that comes from the Fermi surface.", "The k-points can move a metal's low modes far: in our tests a denser mesh raised one by half in one metal, and made a large imaginary one real in another.", "Wavevectors q are in the reciprocal axes of the conventional cell.", "The vibrations are calculated without spin–orbit coupling, which can shift them with such heavy atoms.", "The remaining notes are on the crystal's structure and ground state.", "r²SCAN can give a metal moments that are too large, or that the real one lacks, and can choose the wrong order."], "caution": "Some of these results are doubtful; see the notes after them.", "values": {"conductivity_W_per_m_K": null}, "structure": {"cell": {"a": 12.536, "b": 3.94, "c": 14.708, "beta": 115.11}, "sites": [["Bi", "4i", 0.2174, 0, 0.3697], ["Bi", "4i", 0.3484, 0, 0.1384], ["Cr", "2a", 0, 0, 0], ["Cr", "2c", 0, 0, 0.5], ["S", "4i", 0.0097, 0, 0.1672], ["S", "4i", 0.159, 0, 0.6708], ["S", "4i", 0.3459, 0, 0.959], ["S", "4i", 0.3983, 0, 0.5506]], "relaxed_in": "r²SCAN", "starting_structure": "a calculated one from the Open Quantum Materials Database"}, "ground_state": {"method": "r²SCAN", "program": "our DFT code", "energy_above_hull_meV_per_atom": 84, "magnetic_order": "ferromagnetic", "kind_of_order_is_decided_in_this_method": false}, "notes_on_the_results": {"notes": ["No conductivity was calculated, since the Boltzmann equation needs every phonon to be real.", "The imaginary modes weren't calculated again with more k-points, although too few can make one where the bands are steep.", "There are imaginary modes at 3 of the 6 wavevectors that were calculated. The lowest calculated mode is 133i cm⁻¹ at the zone-boundary point q = (1, 0, 0). It has 97% of its kinetic energy on S, and moves the atoms mostly along b. S moves furthest. So in r²SCAN the crystal would distort at 0 K, but that functional can invent such a mode in a magnetic metal. In our test it gave a stable ferromagnet (hcp Co) a mode of about 250i cm⁻¹ in two codes, where PBEsol has a real one at 266 cm⁻¹.", "The remaining notes are on the crystal's structure and ground state.", "The magnetic order is undecided, since the lowest states are too close to rank with confidence.", "The ground state's bands, in r²SCAN, touch or overlap only slightly, and that functional can close a real gap.", "Spin–orbit coupling takes the ground state's density of states at the Fermi level from 0.08 to 0.18 per eV per atom."]}, "run_times": {"this_property": ["Our DFT code, r²SCAN single point, 122 runs (spin-polarised): from 45 s (14 atoms, 168 k-points) to 4.2 min (28 atoms, 84 k-points) on 16 vCPUs (Intel Xeon), summing to 4.7 h.", "phonopy, phonon spectrum and thermal properties from given force constants (14 atoms): 2 s on 4 vCPUs (AMD EPYC).", "phonopy, phonon density of states from given force constants (14 atoms): 2 s on 4 vCPUs (AMD EPYC).", "Together these used 76 vCPU-hours."]}}